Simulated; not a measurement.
{"formula": "Ti6O11(OH)2", "space_group": "C2/m", "property": "infrared spectrum", "method": {"name": "r²SCAN, from the harmonic vibrations at Γ and the Born charges", "program": "dft", "known_error": "In our tests of r²SCAN on 200 measured infrared and Raman lines of 41 crystals, half of the frequencies were within 1.6% and nine in ten within 7%, soft ones worst, but no intensity was compared with a measurement."}, "notes": ["By symmetry, the optical modes are 20Ag + 10Bg, seen in Raman spectra alone; and 10Au + 20Bu, seen in infrared spectra alone.", "Only a few kinds of bond are examined in naming a mode's motion, so it may also stretch others.", "The lines are at their harmonic, transverse frequencies. Stability away from Γ wasn't calculated. Intensities are areas, averaged over directions and for a mole of the formula as it's written. A relative one has the largest as 100, and is null where symmetry forbids the line. Brackets give the direction of the field that is absorbed. Only the main shares of the kinetic energy are given.", "Harmonic stretches of bonds to H lie several per cent above the real ones.", "The remaining notes are on the crystal's structure and ground state.", "In a wide-gap oxide of Ti, V, Nb, Ta, Mo or W, the gap in r²SCAN is typically 0 to 15% below the measured edge of absorption, by our tests."], "values": {"infrared_active_lines": 30, "strongest_line_cm-1": 430, "its_intensity_km_per_mol": 9250, "total_intensity_km_per_mol": 38453, "highest_polar_longitudinal_frequency_cm-1": 3595, "lines": [{"frequency_cm-1": 119, "symmetry": "Bu (⊥ b)", "relative_intensity": 0, "raman_active": false, "kinetic_energy": "Ti 54%, O 45%"}, {"frequency_cm-1": 122, "symmetry": "Bg", "relative_intensity": null, "raman_active": true, "kinetic_energy": "Ti 78%, O 22%"}, {"frequency_cm-1": 124, "symmetry": "Ag", "relative_intensity": null, "raman_active": true, "kinetic_energy": "Ti 67%, O 33%"}, {"frequency_cm-1": 128, "symmetry": "Au (∥ b)", "relative_intensity": 1, "raman_active": false, "kinetic_energy": "Ti 66%, O 34%"}, {"frequency_cm-1": 167, "symmetry": "Ag", "relative_intensity": null, "raman_active": true, "kinetic_energy": "Ti 66%, O 34%"}, {"frequency_cm-1": 173, "symmetry": "Au (∥ b)", "relative_intensity": 0, "raman_active": false, "kinetic_energy": "Ti 50%, O 50%"}, {"frequency_cm-1": 175, "symmetry": "Bg", "relative_intensity": null, "raman_active": true, "kinetic_energy": "Ti 78%, O 22%"}, {"frequency_cm-1": 182, "symmetry": "Bu (⊥ b)", "relative_intensity": 4, "raman_active": false, "kinetic_energy": "O 69%, Ti 31%"}, {"frequency_cm-1": 187, "symmetry": "Bg", "relative_intensity": null, "raman_active": true, "kinetic_energy": "Ti 64%, O 36%"}, {"frequency_cm-1": 200, "symmetry": "Au (∥ b)", "relative_intensity": 0, "raman_active": false, "kinetic_energy": "O 67%, Ti 33%"}, {"frequency_cm-1": 206, "symmetry": "Bg", "relative_intensity": null, "raman_active": true, "kinetic_energy": "O 77%, Ti 20%", "motion": "shifts OH groups"}, {"frequency_cm-1": 219, "symmetry": "Ag", "relative_intensity": null, "raman_active": true, "kinetic_energy": "O 61%, Ti 38%"}, {"frequency_cm-1": 225, "symmetry": "Au (∥ b)", "relative_intensity": 10, "raman_active": false, "kinetic_energy": "O 67%, Ti 32%"}, {"frequency_cm-1": 237, "symmetry": "Bu (⊥ b)", "relative_intensity": 0, "raman_active": false, "kinetic_energy": "O 51%, Ti 48%"}, {"frequency_cm-1": 240, "symmetry": "Au (∥ b)", "relative_intensity": 1, "raman_active": false, "kinetic_energy": "O 84%"}, {"frequency_cm-1": 250, "symmetry": "Bg", "relative_intensity": null, "raman_active": true, "kinetic_energy": "O 85%"}, {"frequency_cm-1": 250, "symmetry": "Ag", "relative_intensity": null, "raman_active": true, "kinetic_energy": "O 55%, Ti 45%"}, {"frequency_cm-1": 251, "symmetry": "Bu (⊥ b)", "relative_intensity": 28, "raman_active": false, "kinetic_energy": "O 63%, Ti 35%"}, {"frequency_cm-1": 258, "symmetry": "Au (∥ b)", "relative_intensity": 12, "raman_active": false, "kinetic_energy": "O 75%, Ti 25%"}, {"frequency_cm-1": 259, "symmetry": "Ag", "relative_intensity": null, "raman_active": true, "kinetic_energy": "Ti 55%, O 44%"}, {"frequency_cm-1": 266, "symmetry": "Bg", "relative_intensity": null, "raman_active": true, "kinetic_energy": "O 69%, Ti 31%"}, {"frequency_cm-1": 273, "symmetry": "Bu (⊥ b)", "relative_intensity": 7, "raman_active": false, "kinetic_energy": "O 53%, Ti 46%"}, {"frequency_cm-1": 292, "symmetry": "Bu (⊥ b)", "relative_intensity": 29, "raman_active": false, "kinetic_energy": "O 78%, Ti 22%"}, {"frequency_cm-1": 295, "symmetry": "Ag", "relative_intensity": null, "raman_active": true, "kinetic_energy": "O 82%, Ti 15%"}, {"frequency_cm-1": 310, "symmetry": "Bu (⊥ b)", "relative_intensity": 1, "raman_active": false, "kinetic_energy": "O 77%, Ti 22%"}, {"frequency_cm-1": 313, "symmetry": "Ag", "relative_intensity": null, "raman_active": true, "kinetic_energy": "O 78%, Ti 22%"}, {"frequency_cm-1": 327, "symmetry": "Bu (⊥ b)", "relative_intensity": 0, "raman_active": false, "kinetic_energy": "O 81%, Ti 18%"}, {"frequency_cm-1": 336, "symmetry": "Ag", "relative_intensity": null, "raman_active": true, "kinetic_energy": "O 91%"}, {"frequency_cm-1": 368, "symmetry": "Ag", "relative_intensity": null, "raman_active": true, "kinetic_energy": "O 61%, Ti 39%"}, {"frequency_cm-1": 375, "symmetry": "Bu (⊥ b)", "relative_intensity": 13, "raman_active": false, "kinetic_energy": "O 82%, Ti 16%"}, {"frequency_cm-1": 393, "symmetry": "Bu (⊥ b)", "relative_intensity": 13, "raman_active": false, "kinetic_energy": "O 57%, Ti 42%"}, {"frequency_cm-1": 395, "symmetry": "Ag", "relative_intensity": null, "raman_active": true, "kinetic_energy": "O 89%"}, {"frequency_cm-1": 426, "symmetry": "Ag", "relative_intensity": null, "raman_active": true, "kinetic_energy": "O 57%, Ti 43%"}, {"frequency_cm-1": 430, "symmetry": "Au (∥ b)", "relative_intensity": 100, "raman_active": false, "kinetic_energy": "O 86%", "motion": "stretches Ti–O"}, {"frequency_cm-1": 446, "symmetry": "Bg", "relative_intensity": null, "raman_active": true, "kinetic_energy": "O 89%", "motion": "stretches Ti–O"}, {"frequency_cm-1": 461, "symmetry": "Bu (⊥ b)", "relative_intensity": 3, "raman_active": false, "kinetic_energy": "O 91%", "motion": "stretches Ti–O"}, {"frequency_cm-1": 472, "symmetry": "Ag", "relative_intensity": null, "raman_active": true, "kinetic_energy": "O 70%, Ti 30%"}, {"frequency_cm-1": 477, "symmetry": "Ag", "relative_intensity": null, "raman_active": true, "kinetic_energy": "O 76%, Ti 23%"}, {"frequency_cm-1": 488, "symmetry": "Bu (⊥ b)", "relative_intensity": 2, "raman_active": false, "kinetic_energy": "O 85%"}, {"frequency_cm-1": 494, "symmetry": "Au (∥ b)", "relative_intensity": 0, "raman_active": false, "kinetic_energy": "O 91%", "motion": "stretches Ti–O"}, {"frequency_cm-1": 514, "symmetry": "Bg", "relative_intensity": null, "raman_active": true, "kinetic_energy": "H 95%", "motion": "turns OH groups"}, {"frequency_cm-1": 515, "symmetry": "Bu (⊥ b)", "relative_intensity": 24, "raman_active": false, "kinetic_energy": "O 73%, Ti 27%", "motion": "stretches Ti–O"}, {"frequency_cm-1": 518, "symmetry": "Ag", "relative_intensity": null, "raman_active": true, "kinetic_energy": "O 69%, Ti 29%"}, {"frequency_cm-1": 523, "symmetry": "Au (∥ b)", "relative_intensity": 7, "raman_active": false, "kinetic_energy": "H 90%", "motion": "turns OH groups"}, {"frequency_cm-1": 541, "symmetry": "Bu (⊥ b)", "relative_intensity": 19, "raman_active": false, "kinetic_energy": "O 62%, Ti 38%"}, {"frequency_cm-1": 587, "symmetry": "Ag", "relative_intensity": null, "raman_active": true, "kinetic_energy": "O 54%, Ti 43%", "motion": "stretches Ti–O"}, {"frequency_cm-1": 593, "symmetry": "Bg", "relative_intensity": null, "raman_active": true, "kinetic_energy": "O 97%", "motion": "stretches Ti–O"}, {"frequency_cm-1": 613, "symmetry": "Bu (⊥ b)", "relative_intensity": 5, "raman_active": false, "kinetic_energy": "O 78%, Ti 16%", "motion": "shifts OH groups"}, {"frequency_cm-1": 634, "symmetry": "Ag", "relative_intensity": null, "raman_active": true, "kinetic_energy": "O 65%, Ti 32%", "motion": "shifts OH groups"}, {"frequency_cm-1": 635, "symmetry": "Au (∥ b)", "relative_intensity": 0, "raman_active": false, "kinetic_energy": "O 97%", "motion": "stretches Ti–O"}, {"frequency_cm-1": 664, "symmetry": "Bg", "relative_intensity": null, "raman_active": true, "kinetic_energy": "O 98%", "motion": "stretches Ti–O"}, {"frequency_cm-1": 683, "symmetry": "Bu (⊥ b)", "relative_intensity": 58, "raman_active": false, "kinetic_energy": "O 89%", "motion": "stretches Ti–O"}, {"frequency_cm-1": 755, "symmetry": "Ag", "relative_intensity": null, "raman_active": true, "kinetic_energy": "O 81%, Ti 19%", "motion": "stretches Ti–O"}, {"frequency_cm-1": 791, "symmetry": "Bu (⊥ b)", "relative_intensity": 15, "raman_active": false, "kinetic_energy": "O 81%, Ti 19%", "motion": "stretches Ti–O"}, {"frequency_cm-1": 842, "symmetry": "Bu (⊥ b)", "relative_intensity": 6, "raman_active": false, "kinetic_energy": "H 90%", "motion": "turns OH groups"}, {"frequency_cm-1": 855, "symmetry": "Ag", "relative_intensity": null, "raman_active": true, "kinetic_energy": "O 59%, H 32%", "motion": "stretches Ti–O"}, {"frequency_cm-1": 896, "symmetry": "Ag", "relative_intensity": null, "raman_active": true, "kinetic_energy": "H 56%, O 36%", "motion": "turns OH groups"}, {"frequency_cm-1": 1001, "symmetry": "Bu (⊥ b)", "relative_intensity": 14, "raman_active": false, "kinetic_energy": "O 86%", "motion": "stretches Ti–O"}, {"frequency_cm-1": 3559, "symmetry": "Ag", "relative_intensity": null, "raman_active": true, "kinetic_energy": "H 94%", "motion": "stretches O–H"}, {"frequency_cm-1": 3569, "symmetry": "Bu (⊥ b)", "relative_intensity": 42, "raman_active": false, "kinetic_energy": "H 94%", "motion": "stretches O–H"}]}, "structure": {"cell": {"a": 14.744, "b": 3.732, "c": 9.311, "beta": 97.46}, "sites": [["Ti", "4i", 0.1147, 0, 0.0914], ["Ti", "4i", 0.1656, 0, 0.4473], ["Ti", "4i", 0.2284, 0, 0.7712], ["O", "2a", 0, 0, 0], ["O", "4i", 0.0636, 0, 0.3009], ["O", "4i", 0.1249, 0, 0.6178], ["O", "4i", 0.1703, 0, 0.9233], ["O", "4i", 0.237, 0, 0.2505], ["O", "4i", 0.2971, 0, 0.5654], ["O", "4i", 0.357, 0, 0.8747], ["H", "4i", 0.0009, 0, 0.6859]], "relaxed_in": "r²SCAN", "starting_structure": "a calculated one from the Materials Project"}, "ground_state": {"method": "r²SCAN", "program": "dft", "energy_above_hull_meV_per_atom": 36, "magnetic_order": "none"}, "notes_on_the_results": {"notes": ["The Born charges, as means over directions and each element's atoms, are 5.37 for Ti, −2.57 for O and 0.62 for H. A line's dipole needn't follow from the mean Born charges, since their principal values run from 3.10 to 6.60 for Ti, from −7.68 to −0.77 for O and from 0.22 to 1.34 for H."]}, "run_times": {"this_property": ["r²SCAN DFPT Γ-point phonons, permittivity and Born charges with their ground state (21 atoms, 40 k-points, further k-points of its own for the field's response): 58 s on 16 vCPUs (AMD EPYC)."]}}